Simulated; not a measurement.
{"formula": "NbTe3", "space_group": "P2_1/m", "property": "relaxed structure and formation energy", "method": {"name": "r²SCAN+rVV10", "program": "dft", "known_error": "On layered crystals in our tests, it missed measured formation enthalpies by 0.08 eV per atom and volumes by 1.9% on average. Its competing phases and elements may have used any of our builds. Put on one zero, their energies agreed within 0.13 meV per atom in nine of ten, but about one magnetic run in fifty ended in another state."}, "notes": ["A learned potential took the relaxation's first steps, and DFT finished it. No distortion of lower symmetry was looked for, except any that an order of spins or orbitals brings, so the crystal may be unstable against one.", "The values with spin–orbit coupling rest on a further run, with no atom moved. All the others leave it out.", "The hull is built from a list of measured and predicted phases of these elements, in the same method. Most of those were relaxed by a learned potential and then loosely by DFT, which in a few left the potential's cell as it was.", "In our tests the cohesive energies of 22 transition metals missed by 0.4 eV per atom on average, and a compound carries its elements' errors in proportion.", "The states at the Fermi level are averaged over about 0.1 eV.", "A label such as Te1 counts that element's sites, in the structure's order.", "The formation energy is relative to bcc Nb and trigonal Te."], "structure": {"cell": {"a": 5.911, "b": 3.708, "c": 10.08, "beta": 97.9}, "sites": [["Nb", "2e", 0.2087, 0.25, 0.3311], ["Te", "2e", 0.072, 0.25, 0.8322], ["Te", "2e", 0.5876, 0.25, 0.8332], ["Te", "2e", 0.7392, 0.25, 0.4522]], "relaxed_in": "r²SCAN+rVV10", "before_relaxation": {"source": "a calculated one from the Alexandria database", "space_group": "P2_1/m", "cell": {"a": 6.147, "b": 3.666, "c": 10.268, "beta": 99.49}, "sites": [["Nb", "2e", 0.2463, 0.25, 0.3273], ["Te", "2e", 0.0481, 0.25, 0.8236], ["Te", "2e", 0.5626, 0.25, 0.8332], ["Te", "2e", 0.7246, 0.25, 0.4551]]}}, "values": {"formation_energy_eV_per_atom": -0.389, "energy_above_hull_meV_per_atom": 57, "cohesive_energy_eV_per_atom": 3.96, "band_gap_eV": 0.0, "states_at_fermi_level_per_eV_per_atom": 0.35, "unenhanced_sommerfeld_coefficient_mJ_per_K2_per_mol_of_atoms": 0.83, "density_g_per_cm3": 7.22, "volume_Å3_per_atom": 27.35, "magnetic_order": "none", "formation_energy_with_spin_orbit_eV_per_atom": -0.385, "band_gap_with_spin_orbit_eV": 0.0, "states_at_fermi_level_with_spin_orbit_per_eV_per_atom": 0.35, "dimensions_of_bonding": 2, "is_polar": false, "nearest_neighbours_Å": {"Nb–Te": 2.85}, "neighbours": {"Nb": "8 Te at 2.85 to 3.20 Å", "Te1": "2 Nb at 2.85 Å and 2 Te at 2.86 and 3.05 Å", "Te2": "2 Nb at 2.86 Å and 2 Te at 2.86 and 3.05 Å", "Te3": "4 Nb (2 at 2.85, 1 at 3.18 and 1 at 3.20 Å)"}, "shortest_distances_of_other_pairs_Å": {"Nb–Nb": 3.71}, "lowest_mixture_of_other_formulas": [{"formula": "NbTe4", "space_group": "P4/ncc", "share_of_atoms": 0.625, "formation_energy_eV_per_atom": -0.385, "structure_is_from": "the Materials Project"}, {"formula": "NbTe2", "space_group": "C2/m", "share_of_atoms": 0.375, "formation_energy_eV_per_atom": -0.547, "structure_is_from": "the Materials Project"}], "energy_above_that_mixture_meV_per_atom": 57}, "notes_on_the_results": {"notes": ["Through its 8 Te, Nb shares faces with 2 Nb, edges with 4 Nb, and corners with 2 Nb.", "The strongest bonds, judged by their lengths, form layers, and the shortest contact between those is Te–Te at 4.05 Å.", "Another structure of this formula, one built by analogy with a form of NbSe₃, in space group P2_1/m too but with its atoms arranged differently, lies 42 meV per atom below the crystal. That structure has a formation energy of −0.431 eV per atom and 27.6 Å³ per atom, and is listed with 24 atoms in its primitive cell. On its own mesh of k-points, that structure's gap is zero in r²SCAN+rVV10.", "No lower state came from starting with parallel or opposed spins."]}, "run_times": {"relaxation_and_ground_state": ["The learned potential PET-MAD, first guess at the structure, which DFT may not use (8 atoms): 10 s on 4 vCPUs (AMD EPYC).", "r²SCAN+rVV10 single point, 6 runs (8 atoms): from 9 s (150 k-points, light settings) to 12 s (36 k-points, spin-polarised) on 4 vCPUs (AMD EPYC), summing to 60 s.", "r²SCAN+rVV10 single point, 8 runs (spin-polarised, light settings): from 6 s (8 atoms, 150 k-points) to 17 s (16 atoms, 90 k-points) on 16 vCPUs (AMD EPYC), summing to 81 s.", "r²SCAN+rVV10 relaxation, 4 runs (8 atoms): from 25 s (180 k-points, 10 steps) to 37 s (150 k-points, spin-polarised, 12 steps) on 16 vCPUs (AMD EPYC), summing to 2.0 min.", "r²SCAN+rVV10 single point with band energies (8 atoms, 210 k-points, bands at 291 k-points): 11 s on 16 vCPUs (AMD EPYC).", "r²SCAN+rVV10 single point with density of states (8 atoms, 80 k-points, 640-point k-mesh for the density of states): 8 s on 16 vCPUs (AMD EPYC).", "r²SCAN+rVV10+SOC single point with density of states (8 atoms, 80 k-points, 640-point k-mesh for the density of states): 31 s on 16 vCPUs (AMD EPYC).", "Together these used 72 vCPU-minutes."]}}